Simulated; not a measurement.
{"material": "monolayer SnS on Ti(0001)", "family": "contacts to monolayer semiconductors", "design": {"channel": "SnS", "contact": "Ti", "face": null}, "system": "monolayer SnS on Ti(0001)", "channel": "SnS", "contact": "Ti", "contact_structure": "hcp", "contact_face": "(0001)", "method": "One unstrained sheet on a slab of the contact, relaxed in r²SCAN+rVV10 by our DFT code, with 0.1 eV of Gaussian smearing, from a structure that the learned potential PET-MAD had chosen and relaxed. The Fermi level and the electrostatic potential are from r²SCAN+rVV10 single points in our DFT code. The work of separation is from r²SCAN+rVV10 single points on the whole and its two parts, in our DFT code. The free sheet's HSE06 band edges, from our DFT code, with corrections for spin–orbit coupling and the k-mesh from r²SCAN+rVV10 in VASP 6.6.1 (our patched build), are placed by the electrostatic potential at the sheet's innermost atoms. The values are the cells' weighted mean.", "check_against_measurements": {"summary": "Against published spectra of 18 monolayers on clean conductors (such as those of Bruix et al.), hole barriers were 0.20 eV off (root mean square, and 0.64 at worst), and the change from one channel to another 0.13 eV off, while three monolayer transistors' electron barriers (Xing et al. and Liu et al.) were 0.16 to 0.63 eV under the calculated ones. The change from one contact to another is much less sure: in those spectra it was 0.23 eV off, no better than predicting no change (0.20), and in devices, mostly of thicker flakes that were calculated as one sheet, it was 0.34 eV off against 0.42, a gain that rests on one laboratory's series, with only 5 of 14 large calculated changes measured at half their size or more. One more measured contact gave no result, as its relaxation didn't settle. A later comparison, with one spectrum each of MoSSe, WSSe, PtTe₂, phosphorene, arsenene and PbI₂ (such as that of Sakano et al.), was worse: their hole barriers were 0.38 eV off (0.73 for phosphorene), and a change of channel 0.41 eV, against 0.73 for predicting none. Beyond those, only the dichalcogenides of Mo and W, PtSe₂, InSe and GaSe were compared. The other properties, the metallic compounds and most of the other contacts weren't.", "properties": {"electron barrier": {"bar": "missed, with an error of 0.23 eV in a change of contact in spectra, against 0.20 for predicting no change, though it met the bar in devices and, over all the spectra, for a change of channel", "least_change_taken_as_resolved": "0.45 eV"}, "hole barrier": {"bar": "missed, with an error of 0.23 eV in a change of contact in spectra, against 0.20 for predicting no change, though it met the bar in devices and, over all the spectra, for a change of channel", "least_change_taken_as_resolved": "0.45 eV"}}, "failed": {"a barrier's change between two contacts, against spectra": "an error in a change of 0.23 eV, against a bar of 0.40 and 0.20 for predicting no change, though it beat that against devices"}}, "limits": "This is an ideal, clean and static contact to an undoped sheet, unlike a metal that is evaporated straight onto one. The free sheet's edges are moved rigidly, which leaves out the contact's screening of the gap and the mixing of their states. Barriers read from transistors can be far lower. Only pure Fe, Co and Ni have spin, and no charge density wave is looked for, though a contact's free top layer can relax into one. The sheet can shift one thin slab's work function by up to about 0.3 eV.", "caution": "Some of these results are doubtful; see the notes after them.", "definitions": "The electron barrier is the sheet's conduction edge less the Fermi level, and the hole barrier the Fermi level less its valence edge. The spacing is between the two facing planes of atoms. Each element of the sheet's lower face counts as a plane of its own, and the spacing is to the mean height of whichever lies lower. The work of separation parts the two without letting either relax.", "free_sheet": {"structure": "puckered", "lattice_A": [3.959, 4.351], "ionisation_energy_eV": 5.134, "electron_affinity_eV": 2.996}, "values": {"electron_barrier_eV": 1.034, "hole_barrier_eV": 1.104, "work_function_of_slab_underside_eV": 4.633, "vacuum_level_change_on_adding_sheet_eV": -0.306, "rigid_work_of_separation_J_per_m2": 5.061, "spacing_between_outer_planes_A": 1.727}, "cells": [{"contact_thickness": "4 planes", "contact_strains": [0.0063, -0.0118], "area_A2": 103.35, "weight": 0.5, "values": {"electron_barrier_eV": 0.951, "hole_barrier_eV": 1.187, "work_function_of_slab_underside_eV": 4.623, "vacuum_level_change_on_adding_sheet_eV": -0.348, "rigid_work_of_separation_J_per_m2": 4.958, "spacing_between_outer_planes_A": 1.74}, "largest_force_eV_per_A": 0.022, "structure_from_learned_potential": {"cell_A": [[3.959, 4.351, 0.0], [-11.878, 13.052, 0.0], [0.0, 0.0, 26.437]], "symbols": ["Sn", "Sn", "S", "S", "Sn", "Sn", "S", "S", "Sn", "Sn", "S", "S", "Sn", "Sn", "S", "S", "Sn", "Sn", "S", "S", "Sn", "Sn", "S", "S", "Ti", "Ti", "Ti", "Ti", "Ti", "Ti", "Ti", "Ti", "Ti", "Ti", "Ti", "Ti", "Ti", "Ti", "Ti", "Ti", "Ti", "Ti", "Ti", "Ti", "Ti", "Ti", "Ti", "Ti", "Ti", "Ti", "Ti", "Ti", "Ti", "Ti", "Ti", "Ti", "Ti", "Ti", "Ti", "Ti", "Ti", "Ti", "Ti", "Ti", "Ti", "Ti", "Ti", "Ti", "Ti", "Ti", "Ti", "Ti", "Ti", "Ti", "Ti", "Ti", "Ti", "Ti", "Ti", "Ti"], "positions_A": [[-14.628, 20.262, 16.392], [-10.929, 24.279, 19.437], [-12.848, 22.529, 19.11], [-11.203, 22.164, 15.758], [-13.631, 25.109, 16.492], [-10.528, 28.774, 19.419], [-12.717, 27.769, 18.425], [-10.748, 27.215, 15.529], [-8.55, 16.401, 16.346], [-6.999, 20.387, 19.103], [-9.306, 17.996, 18.466], [-6.607, 18.094, 15.571], [-7.762, 20.623, 16.219], [-7.174, 24.3, 18.344], [-8.954, 22.725, 19.278], [-7.786, 23.387, 15.736], [-4.731, 12.454, 16.778], [-3.103, 15.98, 19.23], [-4.877, 14.139, 18.81], [-2.458, 14.61, 15.524], [-3.799, 17.233, 16.484], [-3.118, 20.17, 18.926], [-5.052, 18.438, 18.677], [-1.615, 19.462, 15.578], [-8.156, 9.717, 13.936], [-9.093, 12.529, 13.969], [-4.58, 6.211, 14.124], [-5.233, 9.016, 13.898], [-6.17, 11.917, 13.857], [-7.156, 14.642, 13.908], [-0.068, 0.088, 13.73], [-0.932, 2.813, 13.719], [-1.729, 5.591, 14.067], [-2.49, 8.276, 13.735], [-3.325, 11.346, 13.811], [1.969, 2.322, 13.95], [1.137, 4.914, 13.907], [0.215, 7.72, 13.935], [-7.824, 11.291, 11.604], [-8.673, 14.088, 11.604], [-4.148, 7.873, 11.604], [-4.996, 10.669, 11.604], [-5.845, 13.466, 11.604], [-10.652, 11.912, 11.604], [0.377, 1.657, 11.604], [-0.471, 4.454, 11.604], [-1.32, 7.251, 11.604], [-2.168, 10.048, 11.604], [-6.976, 8.494, 11.604], [2.357, 3.833, 11.604], [1.508, 6.63, 11.604], [-3.299, 5.076, 11.604], [-8.202, 9.634, 9.183], [-9.05, 12.43, 9.183], [-4.525, 6.215, 9.183], [-5.373, 9.012, 9.183], [-6.222, 11.809, 9.183], [-7.07, 14.606, 9.183], [0.0, 0.0, 9.183], [-0.848, 2.797, 9.183], [-1.697, 5.594, 9.183], [-2.545, 8.39, 9.183], [-3.394, 11.187, 9.183], [1.98, 2.175, 9.183], [1.131, 4.972, 9.183], [0.283, 7.769, 9.183], [-7.824, 11.291, 7.0], [-8.673, 14.088, 7.0], [-4.148, 7.873, 7.0], [-4.996, 10.669, 7.0], [-5.845, 13.466, 7.0], [-10.652, 11.912, 7.0], [0.377, 1.657, 7.0], [-0.471, 4.454, 7.0], [-1.32, 7.251, 7.0], [-2.168, 10.048, 7.0], [-6.976, 8.494, 7.0], [2.357, 3.833, 7.0], [1.508, 6.63, 7.0], [-3.299, 5.076, 7.0]]}, "structure_after_dft": {"cell_A": [[3.959, 4.351, 0.0], [-11.878, 13.052, 0.0], [0.0, 0.0, 26.437]], "symbols": ["Sn", "Sn", "S", "S", "Sn", "Sn", "S", "S", "Sn", "Sn", "S", "S", "Sn", "Sn", "S", "S", "Sn", "Sn", "S", "S", "Sn", "Sn", "S", "S", "Ti", "Ti", "Ti", "Ti", "Ti", "Ti", "Ti", "Ti", "Ti", "Ti", "Ti", "Ti", "Ti", "Ti", "Ti", "Ti", "Ti", "Ti", "Ti", "Ti", "Ti", "Ti", "Ti", "Ti", "Ti", "Ti", "Ti", "Ti", "Ti", "Ti", "Ti", "Ti", "Ti", "Ti", "Ti", "Ti", "Ti", "Ti", "Ti", "Ti", "Ti", "Ti", "Ti", "Ti", "Ti", "Ti", "Ti", "Ti", "Ti", "Ti", "Ti", "Ti", "Ti", "Ti", "Ti", "Ti"], "positions_A": [[-14.53, 20.258, 16.365], [-10.672, 24.469, 19.358], [-12.498, 22.611, 19.179], [-11.232, 22.17, 15.701], [-13.511, 25.136, 16.467], [-10.257, 28.884, 19.361], [-12.455, 27.778, 18.407], [-10.676, 27.23, 15.573], [-8.99, 16.857, 16.254], [-6.97, 21.009, 19.141], [-9.059, 18.291, 18.336], [-6.467, 18.11, 15.588], [-7.951, 20.767, 16.311], [-6.895, 24.728, 18.19], [-8.456, 23.134, 19.525], [-7.776, 23.427, 15.737], [-4.658, 12.53, 16.696], [-2.601, 15.995, 19.326], [-4.422, 14.086, 18.884], [-2.405, 14.604, 15.525], [-3.688, 17.247, 16.63], [-1.885, 20.585, 18.653], [-4.065, 19.446, 17.915], [-1.597, 19.408, 15.499], [-8.119, 9.714, 13.856], [-9.059, 12.514, 13.936], [-4.574, 6.227, 14.085], [-5.278, 9.023, 13.82], [-6.163, 11.943, 13.872], [-7.147, 14.643, 13.853], [-0.043, 0.055, 13.776], [-0.969, 2.735, 13.793], [-1.752, 5.638, 13.96], [-2.523, 8.355, 13.729], [-3.352, 11.348, 13.836], [1.932, 2.286, 13.865], [1.145, 4.947, 13.851], [0.215, 7.741, 13.86], [-7.824, 11.291, 11.626], [-8.673, 14.088, 11.626], [-4.148, 7.873, 11.626], [-4.996, 10.669, 11.626], [-5.845, 13.466, 11.626], [-10.652, 11.912, 11.626], [0.377, 1.657, 11.626], [-0.471, 4.454, 11.626], [-1.32, 7.251, 11.626], [-2.168, 10.048, 11.626], [-6.976, 8.494, 11.626], [2.357, 3.833, 11.626], [1.508, 6.63, 11.626], [-3.299, 5.076, 11.626], [-8.202, 9.634, 9.205], [-9.05, 12.43, 9.205], [-4.525, 6.215, 9.205], [-5.373, 9.012, 9.205], [-6.222, 11.809, 9.205], [-7.07, 14.606, 9.205], [0.0, 0.0, 9.205], [-0.848, 2.797, 9.205], [-1.697, 5.594, 9.205], [-2.545, 8.39, 9.205], [-3.394, 11.187, 9.205], [1.98, 2.175, 9.205], [1.131, 4.972, 9.205], [0.283, 7.769, 9.205], [-7.824, 11.291, 7.049], [-8.673, 14.088, 7.049], [-4.148, 7.873, 7.049], [-4.996, 10.669, 7.049], [-5.845, 13.466, 7.049], [-10.652, 11.912, 7.049], [0.377, 1.657, 7.049], [-0.471, 4.454, 7.049], [-1.32, 7.251, 7.049], [-2.168, 10.048, 7.049], [-6.976, 8.494, 7.049], [2.357, 3.833, 7.049], [1.508, 6.63, 7.049], [-3.299, 5.076, 7.049]]}}, {"contact_thickness": "5 planes", "contact_strains": [0.0063, -0.0118], "area_A2": 103.35, "weight": 0.5, "values": {"electron_barrier_eV": 1.117, "hole_barrier_eV": 1.021, "work_function_of_slab_underside_eV": 4.642, "vacuum_level_change_on_adding_sheet_eV": -0.264, "rigid_work_of_separation_J_per_m2": 5.163, "spacing_between_outer_planes_A": 1.715}, "largest_force_eV_per_A": 0.027, "structure_from_learned_potential": {"cell_A": [[3.959, 4.351, 0.0], [-11.878, 13.052, 0.0], [0.0, 0.0, 28.757]], "symbols": ["Sn", "Sn", "S", "S", "Sn", "Sn", "S", "S", "Sn", "Sn", "S", "S", "Sn", "Sn", "S", "S", "Sn", "Sn", "S", "S", "Sn", "Sn", "S", "S", "Ti", "Ti", "Ti", "Ti", "Ti", "Ti", "Ti", "Ti", "Ti", "Ti", "Ti", "Ti", "Ti", "Ti", "Ti", "Ti", "Ti", "Ti", "Ti", "Ti", "Ti", "Ti", "Ti", "Ti", "Ti", "Ti", "Ti", "Ti", "Ti", "Ti", "Ti", "Ti", "Ti", "Ti", "Ti", "Ti", "Ti", "Ti", "Ti", "Ti", "Ti", "Ti", "Ti", "Ti", "Ti", "Ti", "Ti", "Ti", "Ti", "Ti", "Ti", "Ti", "Ti", "Ti", "Ti", "Ti", "Ti", "Ti", "Ti", "Ti", "Ti", "Ti", "Ti", "Ti", "Ti", "Ti", "Ti", "Ti", "Ti", "Ti"], "positions_A": [[-17.008, 25.567, 18.907], [-14.464, 28.622, 21.379], [-16.597, 27.335, 20.946], [-14.474, 27.722, 17.82], [-15.952, 30.871, 18.521], [-14.6, 33.385, 21.3], [-16.868, 30.964, 20.85], [-13.423, 32.813, 17.878], [-12.789, 21.744, 18.899], [-9.845, 24.957, 21.511], [-11.712, 23.314, 20.909], [-10.482, 24.139, 17.782], [-11.496, 27.319, 18.892], [-10.048, 28.66, 21.382], [-12.982, 26.559, 20.952], [-9.646, 29.143, 17.847], [-7.844, 16.66, 18.492], [-6.371, 20.175, 21.058], [-8.328, 18.752, 21.546], [-7.038, 20.417, 18.292], [-9.196, 21.89, 18.956], [-6.131, 24.867, 21.757], [-8.005, 23.176, 21.252], [-6.546, 23.918, 18.1], [-8.265, 9.688, 16.308], [-9.166, 12.566, 16.108], [-4.449, 6.148, 16.322], [-5.316, 9.082, 16.262], [-6.299, 11.95, 16.157], [-7.135, 14.725, 16.199], [-0.088, 0.084, 15.926], [-0.857, 2.707, 16.463], [-1.608, 5.422, 16.107], [-2.518, 8.47, 16.18], [-3.418, 11.292, 16.225], [2.067, 2.174, 16.426], [1.102, 4.827, 16.507], [0.304, 7.73, 16.309], [-7.824, 11.291, 13.938], [-8.673, 14.088, 13.938], [-4.148, 7.873, 13.938], [-4.996, 10.669, 13.938], [-5.845, 13.466, 13.938], [-10.652, 11.912, 13.938], [0.377, 1.657, 13.938], [-0.471, 4.454, 13.938], [-1.32, 7.251, 13.938], [-2.168, 10.048, 13.938], [-6.976, 8.494, 13.938], [2.357, 3.833, 13.938], [1.508, 6.63, 13.938], [-3.299, 5.076, 13.938], [-8.202, 9.634, 11.583], [-9.05, 12.43, 11.583], [-4.525, 6.215, 11.583], [-5.373, 9.012, 11.583], [-6.222, 11.809, 11.583], [-7.07, 14.606, 11.583], [0.0, 0.0, 11.583], [-0.848, 2.797, 11.583], [-1.697, 5.594, 11.583], [-2.545, 8.39, 11.583], [-3.394, 11.187, 11.583], [1.98, 2.175, 11.583], [1.131, 4.972, 11.583], [0.283, 7.769, 11.583], [-7.824, 11.291, 9.187], [-8.673, 14.088, 9.187], [-4.148, 7.873, 9.187], [-4.996, 10.669, 9.187], [-5.845, 13.466, 9.187], [-10.652, 11.912, 9.187], [0.377, 1.657, 9.187], [-0.471, 4.454, 9.187], [-1.32, 7.251, 9.187], [-2.168, 10.048, 9.187], [-6.976, 8.494, 9.187], [2.357, 3.833, 9.187], [1.508, 6.63, 9.187], [-3.299, 5.076, 9.187], [-8.202, 9.634, 7.0], [-9.05, 12.43, 7.0], [-4.525, 6.215, 7.0], [-5.373, 9.012, 7.0], [-6.222, 11.809, 7.0], [-7.07, 14.606, 7.0], [0.0, 0.0, 7.0], [-0.848, 2.797, 7.0], [-1.697, 5.594, 7.0], [-2.545, 8.39, 7.0], [-3.394, 11.187, 7.0], [1.98, 2.175, 7.0], [1.131, 4.972, 7.0], [0.283, 7.769, 7.0]]}, "structure_after_dft": {"cell_A": [[3.959, 4.351, 0.0], [-11.878, 13.052, 0.0], [0.0, 0.0, 28.757]], "symbols": ["Sn", "Sn", "S", "S", "Sn", "Sn", "S", "S", "Sn", "Sn", "S", "S", "Sn", "Sn", "S", "S", "Sn", "Sn", "S", "S", "Sn", "Sn", "S", "S", "Ti", "Ti", "Ti", "Ti", "Ti", "Ti", "Ti", "Ti", "Ti", "Ti", "Ti", "Ti", "Ti", "Ti", "Ti", "Ti", "Ti", "Ti", "Ti", "Ti", "Ti", "Ti", "Ti", "Ti", "Ti", "Ti", "Ti", "Ti", "Ti", "Ti", "Ti", "Ti", "Ti", "Ti", "Ti", "Ti", "Ti", "Ti", "Ti", "Ti", "Ti", "Ti", "Ti", "Ti", "Ti", "Ti", "Ti", "Ti", "Ti", "Ti", "Ti", "Ti", "Ti", "Ti", "Ti", "Ti", "Ti", "Ti", "Ti", "Ti", "Ti", "Ti", "Ti", "Ti", "Ti", "Ti", "Ti", "Ti", "Ti", "Ti"], "positions_A": [[-17.084, 25.639, 18.883], [-14.508, 28.704, 21.328], [-16.59, 27.317, 20.984], [-14.489, 27.72, 17.817], [-16.093, 31.015, 18.546], [-14.5, 33.501, 21.33], [-16.654, 30.981, 20.886], [-13.395, 32.782, 17.915], [-12.911, 21.738, 19.009], [-9.728, 24.77, 21.613], [-11.716, 23.307, 21.051], [-10.583, 24.188, 17.867], [-11.575, 27.392, 18.955], [-10.024, 28.711, 21.429], [-12.963, 26.588, 21.02], [-9.685, 29.163, 17.829], [-7.683, 16.694, 18.572], [-6.413, 20.8, 20.731], [-8.05, 19.073, 21.386], [-7.236, 20.516, 18.048], [-9.784, 21.557, 18.826], [-6.066, 24.878, 21.825], [-7.809, 22.958, 21.473], [-6.958, 23.693, 17.968], [-8.25, 9.688, 16.233], [-9.168, 12.53, 16.133], [-4.461, 6.201, 16.268], [-5.33, 9.087, 16.221], [-6.268, 11.932, 16.139], [-7.124, 14.66, 16.192], [-0.051, 0.066, 15.966], [-0.971, 2.721, 16.305], [-1.605, 5.561, 16.157], [-2.503, 8.467, 16.192], [-3.414, 11.264, 16.184], [2.008, 2.152, 16.328], [1.178, 4.826, 16.197], [0.349, 7.815, 16.183], [-7.824, 11.291, 13.934], [-8.673, 14.088, 13.934], [-4.148, 7.873, 13.934], [-4.996, 10.669, 13.934], [-5.845, 13.466, 13.934], [-10.652, 11.912, 13.934], [0.377, 1.657, 13.934], [-0.471, 4.454, 13.934], [-1.32, 7.251, 13.934], [-2.168, 10.048, 13.934], [-6.976, 8.494, 13.934], [2.357, 3.833, 13.934], [1.508, 6.63, 13.934], [-3.299, 5.076, 13.934], [-8.202, 9.634, 11.609], [-9.05, 12.43, 11.609], [-4.525, 6.215, 11.609], [-5.373, 9.012, 11.609], [-6.222, 11.809, 11.609], [-7.07, 14.606, 11.609], [0.0, 0.0, 11.609], [-0.848, 2.797, 11.609], [-1.697, 5.594, 11.609], [-2.545, 8.39, 11.609], [-3.394, 11.187, 11.609], [1.98, 2.175, 11.609], [1.131, 4.972, 11.609], [0.283, 7.769, 11.609], [-7.824, 11.291, 9.228], [-8.673, 14.088, 9.228], [-4.148, 7.873, 9.228], [-4.996, 10.669, 9.228], [-5.845, 13.466, 9.228], [-10.652, 11.912, 9.228], [0.377, 1.657, 9.228], [-0.471, 4.454, 9.228], [-1.32, 7.251, 9.228], [-2.168, 10.048, 9.228], [-6.976, 8.494, 9.228], [2.357, 3.833, 9.228], [1.508, 6.63, 9.228], [-3.299, 5.076, 9.228], [-8.202, 9.634, 7.07], [-9.05, 12.43, 7.07], [-4.525, 6.215, 7.07], [-5.373, 9.012, 7.07], [-6.222, 11.809, 7.07], [-7.07, 14.606, 7.07], [0.0, 0.0, 7.07], [-0.848, 2.797, 7.07], [-1.697, 5.594, 7.07], [-2.545, 8.39, 7.07], [-3.394, 11.187, 7.07], [1.98, 2.175, 7.07], [1.131, 4.972, 7.07], [0.283, 7.769, 7.07]]}}], "notes_on_the_results": {"notes": ["a bond in the sheet has changed by over 10%, so the barriers only say where the free sheet's edges would lie"]}, "run_times": ["starting structure from the learned potential PET-MAD, 2 runs (80 to 94 atoms): 132 to 141 s each on 16 vCPUs (AMD EPYC).", "r²SCAN+rVV10 relaxation in our DFT code, 3 runs (80 to 94 atoms): 1,145 to 4,426 s each on 16 vCPUs (AMD EPYC).", "r²SCAN+rVV10 single point in our DFT code, 2 runs (80 to 94 atoms): 141 to 142 s each on 60 vCPUs (AMD EPYC).", "r²SCAN+rVV10 single points on the whole and its two parts in our DFT code, 2 runs (80 to 94 atoms): 363 to 375 s each on 16 vCPUs (AMD EPYC)."]}